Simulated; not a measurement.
{"film": "amorphous In–Ga–Zn oxide (In:Ga:Zn = 4:1:1)", "defect": "one added H", "series": "Added H atoms in amorphous In–Ga–Zn oxide (In:Ga:Zn = 4:1:1), from site to site", "method": "Plane-wave PAW DFT in our DFT code, at the one k-point (¼, ¼, ¼) and at the film's own fixed lattice. r²SCAN found the structures, with the middle of a smooth cutoff at 330 eV in the searches and then at 540 eV. HSE06, DD-PBE0 and HISS are single points at those structures, at 510 eV. DD-PBE0 has 1/ε∞ = 0.257 of exact exchange, by the film's calculated ε∞, and HISS is a double range-separated hybrid. An even number of electrons was relaxed without spin, and then tested for a lower magnetic state in r²SCAN, but in the hybrids only at saddles with a narrow gap. \"HSE06, relaxed\" is no single point, but has each structure converged again in HSE06. At each charge DFT relaxed starting structures about the site, and for a full shell that stayed there a learned potential proposed more. The lowest form at the site was taken, which needn't be the lowest in the cell. Where hops were searched, it then settled, step by step, into any lower minimum that it reaches with its electrons kept, either over less than 0.2 eV or, if that minimum is no hop away, by a way no higher than its lowest hop. Values are for the settled form unless they say otherwise. H was searched throughout one sphere, of radius 3.5 Å about an O, so its forms lie at different places. At +1 it's a hydroxyl. At −1 it was searched as H⁻ on metal, and separately as a hydroxyl beside two electrons that metals trap within 4.2 Å of the H, and a level takes the lower of those in each method unless it says otherwise. That second search mostly began by drawing two metals together as the O between them made way. It had no learned potential, hops or settling, so how fast its form arises is unknown, and charge 0 wasn't started from it. A formation energy has the Fermi level at the conduction edge, counts O from ½O₂ and H from ½H₂ at rest, and has Kumagai and Oba's correction for a charge's images. A level (q/q′) is the Fermi level at which those charges tie. Levels are counted from the same method's conduction edge in the perfect cell, with its atoms at rest, so a negative one is in the gap and a positive one in the band. That edge is at Γ, from a 2×2×2 mesh. Electrons that spread over more than a quarter of the atoms are the band's, and give no value. Atoms' shares and charges, lengths and harmonic wavenumbers are r²SCAN's. A free energy adds the ideal gas and three modes for each atom that comes or goes, and no other change in the film's vibrations or edges. To see whether the glass itself had relaxed, each full shell's form was undone, with any missing O put back in the best of up to 25 holes. A form one hop away wasn't, and may include such a gain. It's the end of one of the lowest few hops, and others may end lower. In, Ga and Zn count as bonded to O within 2.65, 2.35 and 2.5 Å, and to H within 2.45, 2.2 and 2.25. A bond to O is broken or made if it passes that by 0.15 Å on both sides. Coordinates are in Å from the O, the vacant site, the H or the middle of two H.", "film's_making": "The film is modelled by 7 cubic, periodic and stoichiometric cells of 174 atoms, with no surface and no hydrogen of their own. A learned potential cooled each from a melt, at 10 K/ps from 1,900 to 700 K, at no pressure. 1 more of this film's cells was dropped for beginning to crystallise. r²SCAN relaxed the cells to zero pressure, though a cube keeps a shear stress of about 1 GPa, and aged them: it put a vacancy (neutral, and +2) or a proton at each O, or a hydride beside each metal atom, relaxed, undid that and relaxed again, and kept any form that was over 0.04 eV lower with no O–O or metal–metal bond. A wider search can still find lower ones. A sputtered or ALD film isn't made so, and its structure may differ.", "known_errors": "At 34 sites r²SCAN's search was repeated with twice the effort and another seed. Of their 60 forms, 49 kept their energy within 0.05 eV. Seven came out lower, by up to 0.4 eV (about 30% of r²SCAN's gap), and four higher, by up to 0.75. Forms in five compositions were relaxed again in cells eight times as large, in r²SCAN at the lower cutoff and with no new search. Some bare vacancies then gave their electrons to the band, and fell by 0.4 to 1.5 eV (30% of r²SCAN's gap or more), so the small cell can hold forms that a film wouldn't. They were all three neutral ones whose filled level lay within 0.3 eV of the conduction edge, three of 13 from there to 0.7, and seven of nine at +1 within 0.6, but none of 13 deeper forms. With electrons kept at the defect, 39 levels moved by 0.05 eV (root mean square; 4% of that gap), and 81 formation energies by 0.06, but 20 others, in which more than five atoms move over 0.5 Å, by 0.18 (15%). At the same structures, 16 r²SCAN levels differed in VASP by 0.04 eV, and 40 formation energies by 0.07 (root mean squares; 3 and 5% of the gap). From each method's conduction edge, 29 levels lay on average 0.57 eV higher in r²SCAN than in the RPA with G₀W₀'s edge, and 0.40 higher in HSE06 (19 and 14% of G₀W₀'s gap). DD-PBE0's and HISS's differed from the RPA's by 2 and 5% of it (root mean squares), though their gaps are 17% wider. Those tests were made before the hydroxyl was searched at −1. With about twice the starts its energy stayed within 0.05 eV at 17 of 24 sites, fell at six, by up to 0.3 eV (about 25% of r²SCAN's gap), and rose at one, by 0.4. A site then also starts from the whole cell's other minima, which lowered about one in eight, by a median of 0.3 eV and up to 1.2. Others may be missed by as much. In cells eight times as large, 20 forms with two electrons trapped beside one H were relaxed again too. Five of the nine whose filled level lay over r²SCAN's conduction edge or within 0.3 eV of it gave them to the band, but none of 11 deeper ones. With their electrons kept, their levels moved by 0.05 eV (root mean square; 3% of r²SCAN's gap). With the hydroxyl, 13 r²SCAN levels differed in VASP by 0.02 eV (2% of the gap), and 11 lay on average 0.57 eV over the RPA's, HSE06's 0.36 over, DD-PBE0's 0.04 under and HISS's 0.06 over (19, 12, 1 and 2% of G₀W₀'s gap). The correction for images puts its whole charge at the H, which by a model of two point charges lowers its level by about 0.02 eV.", "lab_check": "We found no measured thermodynamic level or formation energy of this defect in an amorphous film, so those and their trends with composition are unchecked. r²SCAN and HSE06 make H a shallow donor in crystalline ZnO, In₂O₃ and β-Ga₂O₃, as H or muonium is observed to be, while DD-PBE0 and HISS put its (+1/−1) level 0.3 eV under β-Ga₂O₃'s conduction edge. In dense amorphous InGaZnO₄ each method makes the lowest H⁺ stabler than the lowest H⁻ up to the conduction edge, in all eight cells, and in HSE06 no neutral atom was stable at any of 58 sites, as measured carriers and muons imply. A hydroxyl beside two trapped electrons, which was searched after that check, is stabler than the cell's lowest H⁺ at the edge in one of them in DD-PBE0 and HISS, and in none in r²SCAN or HSE06. With no bar set, H⁻'s filled level there (at the 50 or so sites where it stood out from the valence band) was on average 27% shallower in HSE06 than a measured state that grows with H but may be OH's, and 3 to 6% deeper in HISS and DD-PBE0. Five of hydrogen's harmonic wavenumbers in crystalline ZnO and In₂O₃ were 5.3% from measured ones in r²SCAN (root mean square, with the stretches' anharmonicity taken out), which just misses our bar of 5%. HSE06's gap of amorphous InGaZnO₄ is 21% under measured ones, and DD-PBE0's and HISS's are 8 to 9% over.", "cell": {"atoms": "In48 Ga12 Zn12 O102", "side_Å": 13.18, "film's_density_g/cm³": 6.37}, "site": "cell 3, site 163, an O that was chosen at random, apart from its cell's others", "cell's_gap_eV": {"r²SCAN": 1.34, "HSE06": 2.36, "DD-PBE0": 3.12, "HISS": 3.26, "HSE06, relaxed": 2.43}, "calculated_static_permittivity_in_the_correction": 14.0, "charges": [{"charge": "+1", "starting_structures": "56, of which 13 went to another place or bonding", "hydrogen_is": "a hydroxyl", "hydrogen": [{"nearest_O_Å": 0.977, "next_O_Å": 2.25, "between_those_O_Å": 3.08, "nearest_O's_metals": "In at 2.17 Å (5 O), In at 2.24 Å (6 O), In at 2.33 Å (6 O)", "Bader_charge_e": 0.6}], "from_the_chosen_site_Å": 2.93, "film's_change": {"furthest_move": "O by 0.37 Å"}, "atoms_within_3.5_Å_xyz": "H 0.00 0.00 0.00; O 0.57 -0.59 -0.53; O -0.33 0.74 2.10; O -0.79 2.02 -0.81; In 1.22 -1.90 1.07; In 1.32 1.16 -1.88; In -0.46 -1.76 -2.14; O 2.40 -0.31 1.67; O -0.31 0.21 -2.92; O -0.71 -2.33 1.86; Ga -1.19 -0.72 2.77; In -0.99 2.66 1.25; In -2.40 0.95 -1.81; O -2.50 -1.10 -1.92; O 2.77 1.93 -0.59", "H's_wavenumbers_cm⁻¹": [3544, 922, 758], "formation_energy_eV": {"r²SCAN": -0.94, "HSE06": -0.78, "DD-PBE0": -0.45, "HISS": -0.41, "HSE06, relaxed": -0.75}, "of_which_the_images'_correction_in_r²SCAN_eV": 0.11, "to_add_for_a_free_energy_eV": {"for its H, against 0.05 bar of H₂": {"100 °C": 0.44}}}, {"charge": "0", "searched_without": "any start from the hydroxyl beside trapped electrons, which with one electron may be a form too, and the lowest", "starting_structures": "2, of which 1 gave electrons to the conduction band", "hydrogen_is": "H on metal", "hydrogen": [{"nearest_O_Å": 2.207, "its_metals": "Zn at 1.73 Å (4 O)", "Bader_charge_e": -0.19}], "from_the_chosen_site_Å": 3.15, "film's_change": {"furthest_move": "O by 1.33 Å", "move_over_0.5_Å": "10 O, 4 In and 2 Zn", "bonds_broken": "10 In–O and 2 Zn–O", "bonds_made": "6 In–O and 5 Zn–O"}, "formation_energy_eV": {"r²SCAN": 2.41, "HSE06": 2.47, "DD-PBE0": 2.46, "HISS": 2.26, "HSE06, relaxed": 2.43}}, {"charge": "−1", "searched_as": "H⁻ on metal", "starting_structures": "45, of which 8 went to another place or bonding and 17 gave electrons to the conduction band", "hydrogen_is": "H on metal", "hydrogen": [{"nearest_O_Å": 2.496, "its_metals": "Zn at 1.74 Å (3 O), In at 2.32 Å (5 O), In at 2.37 Å (5 O)", "Bader_charge_e": -0.51}], "from_the_chosen_site_Å": 2.65, "film's_change": {"furthest_move": "O by 1.36 Å", "move_over_0.5_Å": "10 O, 3 In and 2 Zn", "bonds_broken": "10 In–O and 2 Zn–O", "bonds_made": "7 In–O and 4 Zn–O"}, "atoms_within_3.5_Å_xyz": "H 0.00 0.00 0.00; Zn 0.87 0.07 -1.50; In 1.39 -1.74 0.65; In -1.85 -0.71 1.31; In 0.97 1.65 1.58; O 2.38 0.25 0.70; O 1.12 -1.89 -1.46; O -0.67 -2.41 0.83; O -0.62 0.48 2.54; O -0.28 1.23 -2.50; O -2.74 0.65 0.10; O -0.10 2.88 0.19; In -1.62 2.28 -1.15; O -1.59 -1.40 -2.41; In -0.71 -3.05 -1.34; O 2.56 1.08 -2.11", "H's_wavenumbers_cm⁻¹": [1223, 813, 767], "highest_filled_Kohn–Sham_level_with_over_8%_on_H,_where_near_or_over_the_valence_edge_eV": {"r²SCAN": -0.99, "HSE06": -1.93, "DD-PBE0": -2.68, "HISS": -2.75, "HSE06, relaxed": -2.02}, "formation_energy_eV": {"r²SCAN": 1.64, "HSE06": 1.28, "DD-PBE0": 0.93, "HISS": 0.59, "HSE06, relaxed": 1.24}, "of_which_the_images'_correction_in_r²SCAN_eV": 0.01}, {"charge": "−1", "searched_as": "a hydroxyl beside two trapped electrons", "starting_structures": "97, of which 66 gave electrons to the conduction band, 14 went to another place or bonding and 2 trapped their charge elsewhere in the film, but the structure given came from a search of the whole cell, whose runs are in that one's record", "hydrogen_is": "a hydroxyl", "hydrogen": [{"nearest_O_Å": 0.985, "next_O_Å": 1.81, "between_those_O_Å": 2.66, "nearest_O's_metals": "In at 2.14 Å (6 O), In at 2.21 Å (5 O)", "Bader_charge_e": 0.6}], "trapped_electrons": {"of_the_highest_filled_level": "In with 3 O has 22% (and gains 0.67 e), In with 5 O has 13% (and gains 0.37 e)", "closest_of_those_metals": "In–In at 2.74 Å, against 3.01 in the perfect film"}, "from_the_chosen_site_Å": 3.29, "film's_change": {"furthest_move": "O by 1.62 Å", "move_over_0.5_Å": "4 O", "bonds_broken": "4 In–O", "bonds_made": "2 In–O and 1 Zn–O"}, "atoms_within_3.5_Å_xyz": "H 0.00 0.00 0.00; O -0.44 0.85 -0.21; O 1.09 -1.27 -0.69; In 1.73 0.50 -1.83; O -0.08 0.24 2.56; In -0.74 2.04 1.54; In -1.83 0.61 -1.92; O 0.08 -0.24 -2.96; In 1.43 -2.41 0.99; In -0.15 -2.26 -2.08; O -2.10 -1.48 -1.87; O 2.64 -0.88 1.75; Ga -0.92 -1.33 2.88; O 1.29 2.41 1.92; O 3.14 1.34 -0.47; O -0.49 -2.88 1.87", "H's_wavenumbers_cm⁻¹": [3340, 957, 844], "trapped_electrons'_Kohn–Sham_level_eV": {"r²SCAN": -0.22, "HSE06": -0.76, "DD-PBE0": -1.46, "HISS": -1.26, "HSE06, relaxed": -1.03}, "formation_energy_eV": {"r²SCAN": 0.83, "HSE06": 0.64, "DD-PBE0": 0.32, "HISS": 0.4, "HSE06, relaxed": 0.57}, "of_which_the_images'_correction_in_r²SCAN_eV": 0.1, "to_add_for_a_free_energy_eV": {"for its H, against 0.05 bar of H₂": {"100 °C": 0.44}}}], "level_(+1/−1)_from_the_conduction_edge_eV": {"r²SCAN": 0.89, "HSE06": 0.71, "DD-PBE0": 0.39, "HISS": 0.4, "HSE06, relaxed": 0.66}, "that_level_with_each_form_at_−1_eV": {"searched as H⁻ on metal": {"r²SCAN": 1.29, "HSE06": 1.03, "DD-PBE0": 0.69, "HISS": 0.5, "HSE06, relaxed": 0.99}, "searched as a hydroxyl beside two trapped electrons": {"r²SCAN": 0.89, "HSE06": 0.71, "DD-PBE0": 0.39, "HISS": 0.4, "HSE06, relaxed": 0.66}}, "stable_charge_at_the_conduction_edge,_before_any_hop": {"r²SCAN": "+1", "HSE06": "+1", "DD-PBE0": "+1", "HISS": "+1", "HSE06, relaxed": "+1"}, "those_methods_agree_on_it": true, "repeats": [{"method": "r²SCAN in VASP 6.6.1, with its usual PAW potentials (In_d, Ga_d, Zn, O and H), at 600 eV and at the same k-point and structures. Where a filled level lies within 0.5 eV of the conduction edge, the lower of a singlet and a triplet is taken. A charged cell's PBEsol start warns of BRMIX, as it begins from neutral atoms. The gases, the alignment, the gap and the edge are VASP's own, the last two from a run at Γ alone.", "cell's_gap_eV": 1.31, "formation_energy_by_charge,_with_the_first_form_at_−1_eV": {"+1": -0.92, "−1": 1.76}, "level_(+1/−1)_with_the_first_form_at_−1,_from_the_conduction_edge_eV": 1.34}], "notes": ["In the first form at −1, the film doesn't go back once the defect is undone, but in r²SCAN stays 0.33 eV over where it began.", "In the second form at −1, in r²SCAN, the highest filled level lies over the conduction edge or within 0.3 eV of it, so in a larger cell the band may take its electrons."], "note_on_the_runs": "A run of rough relaxations has up to four, with the time of all and the steps of the longest.", "run_times": ["rough r²SCAN relaxations of a search, in our DFT code, 33 runs (174 to 175 atoms): 44 to 652 s each on 8 vCPUs (AMD EPYC, Intel Xeon).", "relaxations with a learned potential, and not DFT, 2 runs (175 atoms): 8 to 9 s each on one shared H100.", "r²SCAN relaxation and single point, in our DFT code, 7 runs (174 to 175 atoms): 209 to 817 s each on 8 vCPUs (AMD EPYC, Intel Xeon).", "single points in HSE06, DD-PBE0, HISS, with the search for lower states, in our DFT code, 4 runs (174 to 175 atoms): 39 to 139 s each on one H200.", "HSE06 relaxation and single point, in our DFT code, 4 runs (174 to 175 atoms): 22 to 56 s each on one H200.", "r²SCAN force constants by finite differences, in our DFT code, 3 runs (175 atoms): 278 to 504 s each on 8 vCPUs (AMD EPYC).", "the molecule H₂ in each method, in our DFT code (2 atoms): 136 s on one H200.", "rough r²SCAN relaxations of a search, in our DFT code, 27 runs (174 to 175 atoms): 139 to 2,692 s each on 4 vCPUs (AMD EPYC, Intel Xeon).", "single points in HSE06, DD-PBE0, HISS, with the search for lower states, in our DFT code (175 atoms): 55 s on one H100.", "HSE06 relaxation and single point, in our DFT code (175 atoms): 41 s on one H100.", "single points in r²SCAN, HSE06, DD-PBE0, HISS, with the search for lower states, in our DFT code (174 atoms): 149 s on one H200.", "single points in HSE06, with the search for lower states, in our DFT code (174 atoms): 43 s on one H200."]}